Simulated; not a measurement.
{"formula": "CaGaNbO5", "space_group": "C2/c", "property": "band gap", "method": {"name": "HSE06, without phonons or spin–orbit coupling, but for the values that name the coupling", "program": "dft"}, "notes": ["HSE06's band edges were sought on its k-mesh, at points where the ground state's bands lie at or near their edges, and where its own levels pointed to a narrower gap. So a place that symmetry doesn't fix is usually taken from those bands, and is only rough.", "Coordinates of k are in the reciprocal axes of the conventional cell."], "structure": {"cell": {"a": 6.75, "b": 9.074, "c": 7.417, "beta": 114.17}, "sites": [["Ca", "4e", 0, 0.3299, 0.25], ["Ga", "4e", 0, 0.6841, 0.25], ["Nb", "4a", 0, 0, 0], ["O", "4e", 0, 0.0715, 0.25], ["O", "8f", 0.1066, 0.2025, 0.6058], ["O", "8f", 0.1934, 0.4464, 0.9195]], "relaxed_in": "r²SCAN", "starting_structure": "a calculated one from the Alexandria database"}, "values": {"band_gap_eV": 4.55, "gap_type": "indirect", "valence_top_at": "near k = (0.28, 0.03, −0.19)", "conduction_bottom_at": "Γ", "least_direct_gap_eV": 4.59, "least_direct_gap_at": "Γ", "band_gap_with_spin_orbit_eV": 4.54}, "ground_state": {"method": "r²SCAN", "program": "dft", "energy_above_hull_meV_per_atom": 29, "band_gap_eV": 3.51, "magnetic_order": "none"}, "notes_on_the_results": {"notes": ["At their nearest, the two edges' k-points lie 0.27 Å⁻¹ apart.", "The gap with spin–orbit coupling is HSE06's, less the 0.01 eV that the coupling takes from the gap in r²SCAN on this structure."], "on_the_method": {"known_error": "In our tests on 35 oxides of early transition metals to which it gave over 4 eV, HSE06's gap was always wider than the measured one, mostly an edge of absorption, by 1.0 eV on average."}}, "run_times": {"this_property": ["HSE06 single point with band energies (16 atoms, 30 k-points, bands at 5 k-points): 24 s on 16 vCPUs (AMD EPYC).", "r²SCAN+SOC single point with band energies (16 atoms, 45 k-points, with a search for the band edges over many further k-points): 18 s on 16 vCPUs (AMD EPYC).", "Together these used 11 vCPU-minutes.", "Of these, the runs added for a study of the band edges with spin–orbit coupling (methods run: r²SCAN+SOC) used 4.8 vCPU-minutes.", "A calculation may also rest on runs that weren't added for it."]}}